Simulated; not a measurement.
{"material": "ZrN on α-Ga₂O₃(0001)", "family": "contacts to zinc oxide and gallium oxide", "design": {"semiconductor": "alpha-Ga2O3", "face": "(0001)", "contact": "ZrN"}, "name": "ZrN on α-Ga₂O₃(0001)", "semiconductor": "alpha-Ga2O3", "semiconductor_face": "(0001)", "contact": "ZrN", "contact_structure": "rock salt", "contact_space_group": "Fm-3m", "spin": "none, so any magnetic order is left out", "terminating_element": null, "segregated_element": null, "method": "Periodic cells of alternating semiconductor and contact, each with two interfaces and its own orientation of the contact, which takes the strain. The learned potential PET-MAD chose each cell's endings and arrangement. Our DFT code then relaxed all but the semiconductor's middle in r²SCAN (PAW, 480 eV). A barrier joins r²SCAN's Fermi level to the bulk's HSE06 band edges through the electrostatic potential in that middle, with spin–orbit coupling in the valence edge. It and the interface energy are means of the cell's two interfaces. The interface energy is against the bulk semiconductor and the strained contact, whose strain energy is the learned potential's, at the chemical potentials given, which are in the middle of any range that is left free, and against the pure element for any added atoms. That with no reservoir has each cell at the potentials that favour it least, of those that the two crystals allow. A relaxation has settled once its forces are under 0.12 eV/Å and the next step promises under 0.03 eV, or once they are under 0.35 eV/Å and two steps have gained under 0.03 eV.", "check_against_measurements": {"summary": "This method failed its comparison with measurements on such contacts. Against published electron barriers of 28 contacts on ZnO and β-Ga₂O₃, it was 0.57 eV off (root mean square), and 0.28 eV too low on average. The difference between two contacts was 0.75 eV off, which is worse than the 0.25 eV of predicting none, as it makes barriers vary with the metal far more than measured ones do. Compounds and interface energies are unchecked. That comparison came before the search was made to favour stoichiometric faces, and a rerun of most of its cases was still worse than predicting none. The calculated gaps of ZnO and β-Ga₂O₃ are only 2.50 and 4.19 eV, against a measured 3.35 (as quoted in Allen's thesis, University of Canterbury, 2008) and 4.88 (as quoted by Mock et al., Physical Review B 96, 245205, 2017), so hole barriers are probably too low. So these values are this method's, and aren't known to be a real contact's.", "properties": {}}, "notes": ["every interface is clean and at 0 K; the search lets the outer 3 to 4 Å of each crystal mix, which for a reactive metal can take up most or all of the contact, as that may be only 11 Å thick", "the search is short and can miss the lowest arrangement, and the barriers have no image lowering or band bending", "the k-mesh is shifted to leave out the zone's centre, so states at a band's very edge aren't sampled; a negative barrier means that the Fermi level lies in the band, and its size is rough", "VASP supplied the band edges' small steps from the k-mesh to the true extrema, and the spin–orbit shift", "in choosing the cells, any more or less O than a stoichiometric face has was priced at whichever end of the semiconductor's range of chemical potentials favours it least"], "caution": "Some of these results are doubtful; see the notes after them.", "electron_barrier_eV": 0.33, "hole_barrier_eV": 4.3, "hse06_band_gap_eV": 4.62, "interface_energy_J_per_m2": -1.97, "interface_energy_with_no_reservoir_J_per_m2": 0.68, "values_are": "means over the cells", "cells_without_a_result": 0, "barrier_standard_error_eV": 0.19, "barrier_standard_error_is": "from the 0.27 eV by which such a contact's cells usually scatter", "chemical_potentials_against_the_elements_eV": {"Ga": -2.59, "O": -1.72, "Zr": -1.94, "N": -1.94}, "cells": [{"contact_face": "(111)", "contact_strains_percent": [0.6, 0.6], "area_angstrom2": 64.5, "formula": "Ga54N35O90Zr38", "electron_barrier_eV": 0.3, "hole_barrier_eV": 4.33, "interface_energy_J_per_m2": -1.98, "k_mesh": [4, 4, 1], "largest_force_eV_per_angstrom": 0.09, "relaxation_settled": true, "thickest_mixed_layer_angstrom": 0.0, "contact_atoms": 73, "contact_atoms_over_3.6_angstrom_from_the_semiconductors": 49, "structure_from_the_learned_potential": {"lattice_angstrom": [[0.0, 8.633, 0.0], [-7.476, -4.317, 0.0], [0.052, -0.067, 36.274]], "species": ["Zr", "Zr", "Zr", "Zr", "Zr", "Zr", "Zr", "N", "N", "N", "N", "N", "N", "N", "Zr", "Zr", "Zr", "Zr", "Zr", "O", "O", "O", "O", "O", "O", "O", "O", "O", "Ga", "Ga", "Ga", "Ga", "Ga", "Ga", "O", "O", "O", "O", "O", "O", "O", "O", "O", "Ga", "Ga", "Ga", "Ga", "Ga", "Ga", "O", "O", "O", "O", "O", "O", "O", "O", "O", "Ga", "Ga", "Ga", "Ga", "Ga", "Ga", "O", "O", "O", "O", "O", "O", "O", "O", "O", "Ga", "Ga", "Ga", "Ga", "Ga", "Ga", "O", "O", "O", "O", "O", "O", "O", "O", "O", "Ga", "Ga", "Ga", "Ga", "Ga", "Ga", "O", "O", "O", "O", "O", "O", "O", "O", "O", "Ga", "Ga", "Ga", "Ga", "Ga", "Ga", "O", "O", "O", "O", "O", "O", "O", "O", "O", "Ga", "Ga", "Ga", "Ga", "Ga", "Ga", "O", "O", "O", "O", "O", "O", "O", "O", "O", "Ga", "Ga", "Ga", "Ga", "Ga", "Ga", "O", "O", "O", "O", "O", "O", "O", "O", "O", "Ga", "Ga", "Ga", "Ga", "Ga", "Ga", "O", "O", "O", "O", "O", "O", "O", "O", "O", "Zr", "Zr", "Zr", "Zr", "Zr", "N", "N", "N", "N", "N", "N", "N", "Zr", "Zr", "Zr", "Zr", "Zr", "Zr", "Zr", "N", "N", "N", "N", "N", "N", "N", "Zr", "Zr", "Zr", "Zr", "Zr", "Zr", "Zr", "N", "N", "N", "N", "N", "N", "N", "Zr", "Zr", "Zr", "Zr", "Zr", "Zr", "Zr", "N", "N", "N", "N", "N", "N", "N"], "cartesian_positions_angstrom": [[-0.1, 2.862, -15.424], [-6.484, 4.185, -15.324], [-5.503, 1.013, -15.309], [-3.24, 3.431, -15.308], [-1.104, 5.956, -15.268], [-4.36, -2.092, -15.226], [-2.272, 0.43, -15.212], [-6.833, 2.405, -14.035], [-4.602, 4.657, -14.021], [-5.762, -0.853, -14.009], [-3.822, 1.575, -13.972], [-1.501, 4.127, -13.965], [-0.455, 1.023, -13.938], [-2.548, -1.487, -13.858], [-5.082, 2.943, -12.779], [-0.74, 7.906, -12.642], [-2.839, 5.225, -12.625], [-0.05, 2.915, -12.551], [-4.392, -0.104, -12.458], [-6.466, 0.074, -11.54], [-3.996, -1.792, -11.4], [-2.179, 0.044, -11.4], [-1.458, 6.097, -11.384], [-6.624, 3.0, -11.327], [-4.224, 4.237, -11.298], [-4.289, 1.643, -11.234], [-1.563, 2.972, -11.229], [-6.748, -2.676, -11.177], [-7.348, 1.395, -10.403], [-2.528, 1.572, -10.358], [-5.072, -2.922, -10.329], [-2.494, -1.417, -9.869], [-4.973, 2.901, -9.764], [-0.024, 2.788, -9.665], [-0.716, 4.441, -9.07], [-3.446, 5.756, -9.047], [-0.765, 7.081, -9.04], [-3.296, 0.123, -9.04], [-5.953, 1.456, -9.019], [-5.734, -1.551, -8.997], [-5.755, 4.437, -8.991], [-3.254, 2.781, -8.984], [-1.03, 1.382, -8.99], [-2.477, 4.354, -8.152], [-4.972, 0.001, -8.128], [-0.023, 8.594, -8.122], [0.003, 5.762, -7.548], [-2.498, 1.432, -7.514], [-4.98, 5.759, -7.504], [-1.717, 3.016, -6.786], [-1.733, 5.63, -6.78], [-6.498, -0.002, -6.777], [-6.736, -2.999, -6.774], [-6.713, 3.004, -6.764], [-4.238, 1.32, -6.762], [-4.002, 4.313, -6.764], [-4.219, -1.308, -6.752], [-1.522, -0.013, -6.749], [0.002, 2.884, -5.893], [-2.491, -1.446, -5.889], [-4.985, 2.883, -5.888], [-4.983, 0.001, -5.288], [-7.482, -4.313, -5.288], [-2.49, 4.312, -5.302], [-3.245, -0.125, -4.506], [-0.764, 1.573, -4.513], [-3.466, 2.872, -4.516], [-5.739, 4.195, -4.514], [-3.252, 5.881, -4.515], [-5.962, -1.445, -4.514], [-0.752, 4.193, -4.516], [-5.747, 1.57, -4.511], [-0.976, 7.186, -4.511], [-2.492, 1.439, -3.657], [-4.984, -2.878, -3.657], [0.0, 5.755, -3.657], [0.0, 2.878, -3.064], [-2.492, -1.439, -3.064], [-4.984, 2.878, -3.064], [-6.72, 0.128, -2.24], [-1.736, 2.75, -2.24], [-6.498, -2.878, -2.24], [-1.736, 0.128, -2.24], [-4.228, -1.567, -2.24], [-1.513, 5.755, -2.24], [-4.228, 4.445, -2.24], [-6.72, 2.75, -2.24], [-4.005, 1.439, -2.24], [-4.984, 0.0, -1.417], [-7.476, -4.316, -1.417], [-2.492, 4.316, -1.417], [-2.492, 1.439, -0.823], [-4.984, 5.755, -0.823], [-7.476, 1.439, -0.823], [-0.757, 1.311, 0.0], [-5.741, -1.311, 0.0], [-0.979, 4.316, 0.0], [-3.249, 5.627, 0.0], [-0.757, 7.322, 0.0], [-3.471, 0.0, 0.0], [-5.741, 1.311, 0.0], [-3.249, 3.006, 0.0], [-5.963, 4.316, 0.0], [0.0, 2.878, 0.823], [-2.492, -1.439, 0.823], [-4.984, 2.878, 0.823], [-4.984, 0.0, 1.417], [-7.476, -4.316, 1.417], [-2.492, 4.316, 1.417], [-4.228, 1.567, 2.24], [-6.72, -0.128, 2.24], [-4.005, -1.439, 2.24], [-6.72, -2.75, 2.24], [-1.736, -0.128, 2.24], [-6.498, 2.878, 2.24], [-1.736, 5.884, 2.24], [-4.228, 4.188, 2.24], [-1.513, 2.878, 2.24], [-2.492, 1.439, 3.064], [-4.984, -2.878, 3.064], [0.0, 5.755, 3.064], [0.0, 2.878, 3.657], [-2.492, -1.439, 3.657], [-4.984, 2.878, 3.657], [-5.749, -1.577, 4.529], [-3.242, 0.13, 4.517], [-5.96, 1.444, 4.509], [-0.765, 7.061, 4.518], [-5.736, 4.434, 4.506], [-0.978, 1.456, 4.537], [-3.25, 2.753, 4.53], [-0.753, 4.443, 4.531], [-3.464, 5.759, 4.52], [-4.982, 0.006, 5.271], [-7.474, -4.325, 5.278], [-2.494, 4.319, 5.311], [-2.514, 1.471, 5.912], [-4.962, -2.917, 5.888], [0.006, 5.764, 5.896], [-6.697, -3.077, 6.744], [-1.542, 0.009, 6.738], [-4.226, -1.324, 6.744], [-6.508, 0.008, 6.756], [-1.745, 5.646, 6.776], [-4.02, 4.313, 6.791], [-4.215, 1.332, 6.798], [-6.734, 2.966, 6.793], [-1.713, 3.043, 6.819], [-7.415, -1.507, 7.441], [-2.508, -1.417, 7.533], [-5.0, 2.887, 7.636], [-4.987, -0.1, 8.092], [-0.13, 0.037, 8.115], [-2.384, 4.407, 8.165], [-0.847, 1.587, 8.966], [-6.029, -1.428, 8.942], [-1.069, 7.182, 8.991], [-3.28, -0.095, 9.049], [-3.407, 5.844, 9.074], [-3.515, 3.227, 9.137], [-5.428, 1.404, 9.149], [-6.105, 3.895, 9.15], [-0.793, 4.503, 9.284], [-7.083, 1.906, 10.222], [-0.049, 2.855, 10.317], [-4.721, 4.758, 10.399], [-3.455, 1.598, 10.391], [-2.592, -1.484, 10.541], [-4.971, 2.809, 11.61], [-6.095, -2.756, 11.692], [-1.828, 2.206, 11.716], [-0.779, 7.558, 11.727], [-7.124, 0.34, 11.761], [-3.842, -0.212, 11.775], [-3.003, 5.361, 11.789], [-6.49, 4.009, 12.97], [-5.352, 0.941, 12.987], [-3.218, 3.466, 13.026], [-2.098, 0.354, 13.069], [-1.136, 5.82, 13.068], [-4.372, -2.078, 13.081], [-0.035, 2.79, 13.186], [-2.53, 7.122, 14.37], [-1.486, 4.024, 14.396], [-0.354, 0.915, 14.383], [-4.688, 4.649, 14.329], [-3.584, 1.578, 14.331], [-6.792, 2.173, 14.322], [-5.726, -0.846, 14.387], [-6.08, -2.747, 15.683], [-5.021, 2.806, 15.669], [-3.95, -0.272, 15.691], [-0.74, 7.734, 15.68], [-7.162, 0.345, 15.686], [-2.892, 5.266, 15.691], [-1.817, 2.174, 15.686], [-4.295, -2.12, 17.024], [-3.249, 3.406, 17.008], [-2.168, 0.32, 17.027], [-6.429, 4.032, 17.006], [-5.375, 0.97, 17.006], [-1.117, 5.89, 17.026], [-0.032, 2.803, 17.016], [-0.389, 0.947, 18.349], [-6.808, 2.192, 18.341], [-5.727, -0.887, 18.346], [-2.526, 7.12, 18.364], [-1.472, 4.031, 18.348], [-4.657, 4.656, 18.34], [-3.594, 1.562, 18.354], [-6.039, -2.724, 19.646], [-5.018, 2.808, 19.66], [-3.957, -0.293, 19.71], [-0.762, 7.758, 19.702], [-7.179, 0.354, 19.636], [-2.87, 5.266, 19.702], [-1.828, 2.136, 19.651]]}, "structure_relaxed_in_r2scan": {"lattice_angstrom": [[0.0, 8.633, 0.0], [-7.476, -4.317, 0.0], [0.046, -0.061, 36.178]], "species": ["Zr", "Zr", "Zr", "Zr", "Zr", "Zr", "Zr", "N", "N", "N", "N", "N", "N", "N", "Zr", "Zr", "Zr", "Zr", "Zr", "O", "O", "O", "O", "O", "O", "O", "O", "O", "Ga", "Ga", "Ga", "Ga", "Ga", "Ga", "O", "O", "O", "O", "O", "O", "O", "O", "O", "Ga", "Ga", "Ga", "Ga", "Ga", "Ga", "O", "O", "O", "O", "O", "O", "O", "O", "O", "Ga", "Ga", "Ga", "Ga", "Ga", "Ga", "O", "O", "O", "O", "O", "O", "O", "O", "O", "Ga", "Ga", "Ga", "Ga", "Ga", "Ga", "O", "O", "O", "O", "O", "O", "O", "O", "O", "Ga", "Ga", "Ga", "Ga", "Ga", "Ga", "O", "O", "O", "O", "O", "O", "O", "O", "O", "Ga", "Ga", "Ga", "Ga", "Ga", "Ga", "O", "O", "O", "O", "O", "O", "O", "O", "O", "Ga", "Ga", "Ga", "Ga", "Ga", "Ga", "O", "O", "O", "O", "O", "O", "O", "O", "O", "Ga", "Ga", "Ga", "Ga", "Ga", "Ga", "O", "O", "O", "O", "O", "O", "O", "O", "O", "Ga", "Ga", "Ga", "Ga", "Ga", "Ga", "O", "O", "O", "O", "O", "O", "O", "O", "O", "Zr", "Zr", "Zr", "Zr", "Zr", "N", "N", "N", "N", "N", "N", "N", "Zr", "Zr", "Zr", "Zr", "Zr", "Zr", "Zr", "N", "N", "N", "N", "N", "N", "N", "Zr", "Zr", "Zr", "Zr", "Zr", "Zr", "Zr", "N", "N", "N", "N", "N", "N", "N", "Zr", "Zr", "Zr", "Zr", "Zr", "Zr", "Zr", "N", "N", "N", "N", "N", "N", "N"], "cartesian_positions_angstrom": [[-0.091, 2.878, -15.396], [-6.444, 4.183, -15.278], [-5.521, 1.026, -15.268], [-3.236, 3.417, -15.269], [-1.087, 5.997, -15.23], [-4.349, -2.129, -15.216], [-2.276, 0.422, -15.209], [-6.821, 2.391, -13.992], [-4.595, 4.669, -13.982], [-5.749, -0.833, -13.979], [-3.797, 1.572, -13.957], [-1.51, 4.13, -13.944], [-0.449, 1.015, -13.929], [-2.549, -1.451, -13.798], [-5.066, 2.933, -12.79], [-0.71, 7.907, -12.63], [-2.856, 5.231, -12.622], [-0.036, 2.903, -12.573], [-4.349, -0.122, -12.486], [-6.481, 0.01, -11.452], [-3.983, -1.77, -11.326], [-2.114, 0.026, -11.306], [-1.464, 6.085, -11.33], [-6.576, 2.953, -11.244], [-4.229, 4.234, -11.241], [-4.258, 1.617, -11.217], [-1.51, 2.963, -11.153], [-6.749, -2.702, -11.156], [-7.34, 1.369, -10.414], [-2.524, 1.58, -10.355], [-5.082, -2.924, -10.329], [-2.484, -1.416, -9.894], [-4.996, 2.907, -9.822], [-0.031, 2.802, -9.722], [-0.714, 4.444, -9.01], [-3.45, 5.773, -8.984], [-0.778, 7.082, -8.974], [-3.28, 0.118, -8.971], [-5.956, 1.462, -8.983], [-5.753, -1.557, -8.955], [-5.745, 4.439, -8.945], [-3.276, 2.772, -8.956], [-1.019, 1.412, -8.932], [-2.482, 4.344, -8.174], [-4.983, 0.004, -8.147], [-0.021, 8.608, -8.138], [-0.007, 5.77, -7.571], [-2.505, 1.424, -7.535], [-4.975, 5.76, -7.527], [-1.734, 3.011, -6.745], [-1.733, 5.622, -6.738], [-6.501, 0.011, -6.738], [-6.723, -3.004, -6.727], [-6.724, 3.006, -6.726], [-4.235, 1.315, -6.721], [-4.004, 4.32, -6.723], [-4.231, -1.31, -6.711], [-1.521, -0.001, -6.703], [-0.001, 2.885, -5.905], [-2.493, -1.446, -5.899], [-4.988, 2.884, -5.899], [-4.985, 0.002, -5.306], [-7.482, -4.312, -5.304], [-2.491, 4.312, -5.32], [-3.252, -0.128, -4.476], [-0.758, 1.572, -4.481], [-3.47, 2.878, -4.485], [-5.744, 4.19, -4.483], [-3.247, 5.88, -4.484], [-5.965, -1.437, -4.483], [-0.756, 4.189, -4.487], [-5.742, 1.569, -4.481], [-0.979, 7.192, -4.481], [-2.492, 1.439, -3.657], [-4.984, -2.878, -3.657], [0.0, 5.755, -3.657], [0.0, 2.878, -3.064], [-2.492, -1.439, -3.064], [-4.984, 2.878, -3.064], [-6.72, 0.128, -2.24], [-1.736, 2.75, -2.24], [-6.498, -2.878, -2.24], [-1.736, 0.128, -2.24], [-4.228, -1.567, -2.24], [-1.513, 5.755, -2.24], [-4.228, 4.445, -2.24], [-6.72, 2.75, -2.24], [-4.005, 1.439, -2.24], [-4.984, 0.0, -1.417], [-7.476, -4.316, -1.417], [-2.492, 4.316, -1.417], [-2.492, 1.439, -0.823], [-4.984, 5.755, -0.823], [-7.476, 1.439, -0.823], [-0.757, 1.311, 0.0], [-5.741, -1.311, 0.0], [-0.979, 4.316, 0.0], [-3.249, 5.627, 0.0], [-0.757, 7.322, 0.0], [-3.471, 0.0, 0.0], [-5.741, 1.311, 0.0], [-3.249, 3.006, 0.0], [-5.963, 4.316, 0.0], [0.0, 2.878, 0.823], [-2.492, -1.439, 0.823], [-4.984, 2.878, 0.823], [-4.984, 0.0, 1.417], [-7.476, -4.316, 1.417], [-2.492, 4.316, 1.417], [-4.228, 1.567, 2.24], [-6.72, -0.128, 2.24], [-4.005, -1.439, 2.24], [-6.72, -2.75, 2.24], [-1.736, -0.128, 2.24], [-6.498, 2.878, 2.24], [-1.736, 5.884, 2.24], [-4.228, 4.188, 2.24], [-1.513, 2.878, 2.24], [-2.492, 1.439, 3.064], [-4.984, -2.878, 3.064], [0.0, 5.755, 3.064], [0.0, 2.878, 3.657], [-2.492, -1.439, 3.657], [-4.984, 2.878, 3.657], [-5.74, -1.568, 4.484], [-3.249, 0.131, 4.477], [-5.964, 1.436, 4.47], [-0.761, 7.06, 4.48], [-5.742, 4.44, 4.463], [-0.98, 1.443, 4.498], [-3.243, 2.749, 4.489], [-0.764, 4.445, 4.492], [-3.468, 5.752, 4.484], [-4.98, 0.011, 5.287], [-7.47, -4.334, 5.292], [-2.504, 4.314, 5.328], [-2.507, 1.46, 5.925], [-4.967, -2.91, 5.896], [0.002, 5.756, 5.906], [-6.71, -3.056, 6.689], [-1.544, -0.013, 6.711], [-4.219, -1.319, 6.706], [-6.508, -0.009, 6.714], [-1.746, 5.642, 6.742], [-4.026, 4.304, 6.735], [-4.226, 1.334, 6.742], [-6.721, 2.971, 6.731], [-1.709, 3.04, 6.766], [-7.422, -1.506, 7.481], [-2.517, -1.435, 7.582], [-4.994, 2.89, 7.655], [-4.987, -0.114, 8.093], [-0.128, 0.036, 8.109], [-2.36, 4.396, 8.173], [-0.818, 1.608, 8.904], [-6.014, -1.445, 8.921], [-1.035, 7.192, 8.974], [-3.285, -0.104, 9.009], [-3.347, 5.852, 9.004], [-3.507, 3.211, 9.093], [-5.447, 1.417, 9.079], [-6.059, 3.931, 9.073], [-0.755, 4.458, 9.218], [-7.056, 1.917, 10.242], [-0.044, 2.842, 10.334], [-4.705, 4.784, 10.389], [-3.478, 1.587, 10.4], [-2.575, -1.48, 10.551], [-5.003, 2.81, 11.568], [-6.087, -2.752, 11.697], [-1.834, 2.193, 11.707], [-0.775, 7.576, 11.717], [-7.127, 0.359, 11.742], [-3.854, -0.205, 11.754], [-3.004, 5.356, 11.748], [-6.5, 3.986, 12.951], [-5.338, 0.954, 12.988], [-3.225, 3.506, 13.005], [-2.084, 0.348, 13.034], [-1.165, 5.828, 13.046], [-4.358, -2.039, 13.033], [-0.054, 2.782, 13.16], [-2.542, 7.13, 14.352], [-1.479, 4.031, 14.379], [-0.355, 0.934, 14.361], [-4.702, 4.664, 14.305], [-3.585, 1.585, 14.306], [-6.801, 2.186, 14.308], [-5.741, -0.847, 14.367], [-6.071, -2.741, 15.629], [-5.019, 2.799, 15.652], [-3.96, -0.285, 15.668], [-0.738, 7.758, 15.63], [-7.161, 0.373, 15.618], [-2.9, 5.262, 15.663], [-1.851, 2.186, 15.631], [-4.308, -2.124, 16.972], [-3.241, 3.426, 16.979], [-2.16, 0.332, 16.989], [-6.446, 4.05, 16.964], [-5.387, 0.972, 16.959], [-1.11, 5.892, 16.977], [-0.039, 2.805, 16.971], [-0.395, 0.935, 18.334], [-6.806, 2.185, 18.306], [-5.697, -0.872, 18.306], [-2.539, 7.128, 18.296], [-1.478, 4.045, 18.324], [-4.658, 4.674, 18.27], [-3.587, 1.587, 18.281], [-6.052, -2.714, 19.572], [-5.01, 2.82, 19.596], [-3.966, -0.271, 19.645], [-0.758, 7.758, 19.634], [-7.185, 0.35, 19.573], [-2.86, 5.27, 19.632], [-1.829, 2.145, 19.578]]}}, {"contact_face": "(111)", "contact_strains_percent": [0.6, 0.6], "area_angstrom2": 64.5, "formula": "Ga54N35O90Zr38", "electron_barrier_eV": 0.35, "hole_barrier_eV": 4.27, "interface_energy_J_per_m2": -1.97, "k_mesh": [4, 4, 1], "largest_force_eV_per_angstrom": 0.063, "relaxation_settled": true, "thickest_mixed_layer_angstrom": 0.0, "contact_atoms": 73, "contact_atoms_over_3.6_angstrom_from_the_semiconductors": 49, "structure_from_the_learned_potential": {"lattice_angstrom": [[0.0, 8.633, 0.0], [-7.476, -4.317, 0.0], [-0.471, 4.024, 36.302]], "species": ["Zr", "Zr", "Zr", "Zr", "Zr", "Zr", "Zr", "N", "N", "N", "N", "N", "N", "N", "Zr", "Zr", "Zr", "Zr", "Zr", "O", "O", "O", "O", "O", "O", "O", "O", "O", "Ga", "Ga", "Ga", "Ga", "Ga", "Ga", "O", "O", "O", "O", "O", "O", "O", "O", "O", "Ga", "Ga", "Ga", "Ga", "Ga", "Ga", "O", "O", "O", "O", "O", "O", "O", "O", "O", "Ga", "Ga", "Ga", "Ga", "Ga", "Ga", "O", "O", "O", "O", "O", "O", "O", "O", "O", "Ga", "Ga", "Ga", "Ga", "Ga", "Ga", "O", "O", "O", "O", "O", "O", "O", "O", "O", "Ga", "Ga", "Ga", "Ga", "Ga", "Ga", "O", "O", "O", "O", "O", "O", "O", "O", "O", "Ga", "Ga", "Ga", "Ga", "Ga", "Ga", "O", "O", "O", "O", "O", "O", "O", "O", "O", "Ga", "Ga", "Ga", "Ga", "Ga", "Ga", "O", "O", "O", "O", "O", "O", "O", "O", "O", "Ga", "Ga", "Ga", "Ga", "Ga", "Ga", "O", "O", "O", "O", "O", "O", "O", "O", "O", "Ga", "Ga", "Ga", "Ga", "Ga", "Ga", "O", "O", "O", "O", "O", "O", "O", "O", "O", "Zr", "Zr", "Zr", "Zr", "Zr", "N", "N", "N", "N", "N", "N", "N", "Zr", "Zr", "Zr", "Zr", "Zr", "Zr", "Zr", "N", "N", "N", "N", "N", "N", "N", "Zr", "Zr", "Zr", "Zr", "Zr", "Zr", "Zr", "N", "N", "N", "N", "N", "N", "N", "Zr", "Zr", "Zr", "Zr", "Zr", "Zr", "Zr", "N", "N", "N", "N", "N", "N", "N"], "cartesian_positions_angstrom": [[-3.79, -0.184, -13.097], [-6.866, 0.414, -13.085], [-4.796, 2.898, -13.079], [-0.541, 7.876, -13.08], [-1.654, 2.347, -13.069], [-5.932, -2.724, -13.046], [-2.654, 5.329, -13.009], [-3.376, 1.64, -11.811], [-5.617, -0.934, -11.775], [-1.096, 4.165, -11.758], [-6.545, 2.319, -11.757], [-0.294, 1.17, -11.739], [-4.468, 4.751, -11.709], [-2.32, 7.183, -11.648], [-2.085, 0.472, -10.507], [-0.62, 6.012, -10.495], [-4.176, -2.017, -10.499], [-7.401, -1.449, -10.388], [-4.951, 2.998, -10.05], [-3.623, -0.095, -9.342], [-0.896, 7.558, -9.276], [-6.096, 1.496, -9.073], [-5.77, -1.568, -9.056], [-0.992, 1.533, -9.024], [-0.782, 4.481, -9.02], [-5.813, 4.416, -8.989], [-3.266, 2.749, -8.971], [-3.432, 5.615, -8.955], [-5.055, 0.017, -8.142], [-2.462, 4.299, -8.083], [-0.013, 0.071, -8.076], [-4.968, 5.72, -7.61], [-2.504, 1.546, -7.547], [-7.438, 1.404, -7.502], [-4.252, 1.319, -6.833], [-1.577, 0.054, -6.814], [-4.241, -1.317, -6.79], [-1.704, 5.674, -6.783], [-6.756, 3.009, -6.77], [-6.49, -0.026, -6.763], [-6.708, -3.002, -6.748], [-1.709, 3.044, -6.733], [-4.005, 4.305, -6.718], [0.014, 2.863, -5.876], [-2.505, -1.417, -5.942], [-4.997, 2.88, -5.898], [-4.974, -0.019, -5.299], [-7.476, -4.319, -5.265], [-2.506, 4.325, -5.262], [-3.241, -0.117, -4.534], [-0.765, 1.568, -4.517], [-3.472, 2.859, -4.515], [-5.739, 4.183, -4.506], [-3.256, 5.901, -4.519], [-5.964, -1.446, -4.512], [-0.751, 4.196, -4.518], [-5.75, 1.562, -4.545], [-0.984, 7.193, -4.528], [-2.492, 1.439, -3.657], [-4.984, -2.878, -3.657], [0.0, 5.755, -3.657], [0.0, 2.878, -3.064], [-2.492, -1.439, -3.064], [-4.984, 2.878, -3.064], [-6.72, 0.128, -2.24], [-1.736, 2.75, -2.24], [-6.498, -2.878, -2.24], [-1.736, 0.128, -2.24], [-4.228, -1.567, -2.24], [-1.513, 5.755, -2.24], [-4.228, 4.445, -2.24], [-6.72, 2.75, -2.24], [-4.005, 1.439, -2.24], [-4.984, 0.0, -1.417], [-7.476, -4.316, -1.417], [-2.492, 4.316, -1.417], [-2.492, 1.439, -0.823], [-4.984, 5.755, -0.823], [-7.476, 1.439, -0.823], [-0.757, 1.311, 0.0], [-5.741, -1.311, 0.0], [-0.979, 4.316, 0.0], [-3.249, 5.627, 0.0], [-0.757, 7.322, 0.0], [-3.471, 0.0, 0.0], [-5.741, 1.311, 0.0], [-3.249, 3.006, 0.0], [-5.963, 4.316, 0.0], [0.0, 2.878, 0.823], [-2.492, -1.439, 0.823], [-4.984, 2.878, 0.823], [-4.984, 0.0, 1.417], [-7.476, -4.316, 1.417], [-2.492, 4.316, 1.417], [-4.228, 1.567, 2.24], [-6.72, -0.128, 2.24], [-4.005, -1.439, 2.24], [-6.72, -2.75, 2.24], [-1.736, -0.128, 2.24], [-6.498, 2.878, 2.24], [-1.736, 5.884, 2.24], [-4.228, 4.188, 2.24], [-1.513, 2.878, 2.24], [-2.492, 1.439, 3.064], [-4.984, -2.878, 3.064], [0.0, 5.755, 3.064], [0.0, 2.878, 3.657], [-2.492, -1.439, 3.657], [-4.984, 2.878, 3.657], [-5.746, -1.57, 4.51], [-3.246, 0.124, 4.51], [-5.964, 1.449, 4.511], [-0.762, 7.064, 4.52], [-5.736, 4.437, 4.514], [-0.975, 1.447, 4.514], [-3.256, 2.749, 4.516], [-0.753, 4.442, 4.518], [-3.467, 5.758, 4.518], [-4.99, 0.002, 5.277], [-7.475, -4.314, 5.291], [-2.49, 4.315, 5.309], [-2.491, 1.441, 5.888], [-4.981, -2.883, 5.887], [-0.005, 5.758, 5.895], [-6.7, -3.019, 6.761], [-1.754, 3.007, 6.767], [-4.22, 1.305, 6.753], [-1.508, 0.003, 6.75], [-4.234, -1.32, 6.759], [-6.505, 0.011, 6.761], [-4.012, 4.327, 6.783], [-1.738, 5.621, 6.779], [-6.72, 2.994, 6.792], [-0.012, 2.869, 7.498], [-2.492, 7.198, 7.5], [-4.964, 2.874, 7.535], [-0.008, -0.01, 8.131], [-4.964, 0.003, 8.102], [-2.518, 4.315, 8.184], [-0.744, 1.561, 8.965], [-5.986, -1.395, 8.974], [-5.712, 1.557, 9.007], [-3.47, 2.859, 9.04], [-0.783, 4.237, 9.036], [-3.247, -0.119, 8.991], [-5.759, 4.166, 9.077], [-1.003, 7.166, 9.013], [-3.329, 5.851, 9.063], [-7.427, 1.458, 9.73], [-2.45, 1.43, 9.846], [-5.086, 5.798, 9.774], [-7.446, -1.424, 10.323], [-2.563, -1.416, 10.316], [-5.031, 2.82, 10.378], [-1.59, 2.712, 11.208], [-6.503, -2.9, 11.215], [-6.762, 0.119, 11.27], [-1.744, 0.051, 11.231], [-6.841, 2.653, 11.311], [-4.319, -1.534, 11.268], [-4.223, 3.989, 11.596], [-4.02, 1.403, 11.3], [-2.02, 5.88, 11.525], [-0.08, 0.074, 12.284], [-4.944, 0.053, 12.626], [-3.953, 5.615, 12.742], [-0.542, 5.33, 12.732], [-2.835, 2.556, 12.741], [-2.406, 4.447, 13.89], [-1.374, 1.371, 13.959], [-3.662, -1.12, 13.984], [-6.658, -0.321, 14.002], [-0.304, 6.983, 13.999], [-4.503, 1.851, 14.021], [-5.614, 5.076, 14.05], [-0.968, 3.232, 15.256], [-4.238, 3.808, 15.341], [-5.362, -1.711, 15.309], [-7.413, -4.157, 15.322], [-3.111, 0.685, 15.293], [-6.294, 1.44, 15.327], [-2.117, 6.334, 15.32], [-2.763, 2.586, 16.598], [-3.881, 5.688, 16.614], [-5.99, 3.245, 16.639], [-0.651, 5.09, 16.597], [-4.924, 0.142, 16.624], [-7.088, -2.316, 16.629], [-1.713, -0.489, 16.628], [-5.634, 5.077, 17.939], [-6.725, -0.466, 17.938], [-1.374, 1.376, 17.938], [-3.507, -1.102, 17.939], [-0.301, 6.922, 17.938], [-2.432, 4.456, 17.937], [-4.561, 1.994, 17.948], [-4.207, 3.84, 19.272], [-5.289, -1.7, 19.268], [-7.416, -4.18, 19.276], [-2.076, 6.312, 19.265], [-6.351, 1.373, 19.272], [-1.018, 3.221, 19.272], [-3.151, 0.752, 19.278], [-7.071, -2.325, 20.608], [-0.669, 5.07, 20.603], [-2.793, 2.602, 20.607], [-4.93, 0.146, 20.61], [-1.722, -0.461, 20.609], [-3.856, 5.687, 20.605], [-5.99, 3.216, 20.604], [-5.622, 5.081, 21.903], [-6.715, -0.491, 21.915], [-1.354, 1.376, 21.947], [-3.509, -1.068, 21.915], [-0.296, 6.917, 21.921], [-2.452, 4.474, 21.928], [-4.577, 1.953, 21.948]]}, "structure_relaxed_in_r2scan": {"lattice_angstrom": [[0.0, 8.633, 0.0], [-7.476, -4.317, 0.0], [-0.333, 4.081, 36.203]], "species": ["Zr", "Zr", "Zr", "Zr", "Zr", "Zr", "Zr", "N", "N", "N", "N", "N", "N", "N", "Zr", "Zr", "Zr", "Zr", "Zr", "O", "O", "O", "O", "O", "O", "O", "O", "O", "Ga", "Ga", "Ga", "Ga", "Ga", "Ga", "O", "O", "O", "O", "O", "O", "O", "O", "O", "Ga", "Ga", "Ga", "Ga", "Ga", "Ga", "O", "O", "O", "O", "O", "O", "O", "O", "O", "Ga", "Ga", "Ga", "Ga", "Ga", "Ga", "O", "O", "O", "O", "O", "O", "O", "O", "O", "Ga", "Ga", "Ga", "Ga", "Ga", "Ga", "O", "O", "O", "O", "O", "O", "O", "O", "O", "Ga", "Ga", "Ga", "Ga", "Ga", "Ga", "O", "O", "O", "O", "O", "O", "O", "O", "O", "Ga", "Ga", "Ga", "Ga", "Ga", "Ga", "O", "O", "O", "O", "O", "O", "O", "O", "O", "Ga", "Ga", "Ga", "Ga", "Ga", "Ga", "O", "O", "O", "O", "O", "O", "O", "O", "O", "Ga", "Ga", "Ga", "Ga", "Ga", "Ga", "O", "O", "O", "O", "O", "O", "O", "O", "O", "Ga", "Ga", "Ga", "Ga", "Ga", "Ga", "O", "O", "O", "O", "O", "O", "O", "O", "O", "Zr", "Zr", "Zr", "Zr", "Zr", "N", "N", "N", "N", "N", "N", "N", "Zr", "Zr", "Zr", "Zr", "Zr", "Zr", "Zr", "N", "N", "N", "N", "N", "N", "N", "Zr", "Zr", "Zr", "Zr", "Zr", "Zr", "Zr", "N", "N", "N", "N", "N", "N", "N", "Zr", "Zr", "Zr", "Zr", "Zr", "Zr", "Zr", "N", "N", "N", "N", "N", "N", "N"], "cartesian_positions_angstrom": [[-3.83, -0.33, -12.998], [-6.875, 0.29, -13.038], [-4.852, 2.777, -13.064], [-0.611, 7.799, -13.023], [-1.707, 2.291, -13.006], [-6.034, -2.836, -13.036], [-2.646, 5.266, -13.02], [-3.426, 1.538, -11.76], [-5.651, -1.037, -11.764], [-1.149, 4.051, -11.738], [-6.622, 2.211, -11.763], [-0.326, 1.065, -11.727], [-4.509, 4.634, -11.726], [-2.394, 7.078, -11.57], [-2.075, 0.376, -10.497], [-0.737, 5.945, -10.52], [-4.253, -2.268, -10.535], [-7.409, -1.502, -10.38], [-4.946, 2.898, -10.02], [-3.394, 0.163, -8.969], [-0.791, 7.409, -9.149], [-6.007, 1.461, -8.997], [-5.686, -1.537, -9.03], [-0.953, 1.477, -9.007], [-0.769, 4.464, -8.983], [-5.75, 4.435, -9.007], [-3.276, 2.83, -8.942], [-3.376, 5.687, -8.864], [-5.03, 0.01, -8.095], [-2.444, 4.292, -8.051], [0.037, 0.069, -8.077], [-4.931, 5.74, -7.604], [-2.541, 1.453, -7.632], [-7.438, 1.428, -7.562], [-4.245, 1.326, -6.709], [-1.522, 0.046, -6.73], [-4.236, -1.316, -6.709], [-1.677, 5.651, -6.718], [-6.732, 3.006, -6.739], [-6.5, -0.007, -6.727], [-6.678, -2.993, -6.737], [-1.737, 2.988, -6.719], [-4.001, 4.326, -6.663], [-0.0, 2.868, -5.906], [-2.484, -1.421, -5.94], [-4.989, 2.885, -5.891], [-4.971, -0.005, -5.289], [-7.49, -4.316, -5.288], [-2.499, 4.321, -5.268], [-3.24, -0.126, -4.479], [-0.752, 1.574, -4.483], [-3.473, 2.877, -4.462], [-5.753, 4.186, -4.477], [-3.244, 5.893, -4.474], [-5.968, -1.438, -4.481], [-0.756, 4.185, -4.48], [-5.745, 1.566, -4.483], [-0.98, 7.196, -4.484], [-2.492, 1.439, -3.657], [-4.984, -2.878, -3.657], [0.0, 5.755, -3.657], [0.0, 2.878, -3.064], [-2.492, -1.439, -3.064], [-4.984, 2.878, -3.064], [-6.72, 0.128, -2.24], [-1.736, 2.75, -2.24], [-6.498, -2.878, -2.24], [-1.736, 0.128, -2.24], [-4.228, -1.567, -2.24], [-1.513, 5.755, -2.24], [-4.228, 4.445, -2.24], [-6.72, 2.75, -2.24], [-4.005, 1.439, -2.24], [-4.984, 0.0, -1.417], [-7.476, -4.316, -1.417], [-2.492, 4.316, -1.417], [-2.492, 1.439, -0.823], [-4.984, 5.755, -0.823], [-7.476, 1.439, -0.823], [-0.757, 1.311, 0.0], [-5.741, -1.311, 0.0], [-0.979, 4.316, 0.0], [-3.249, 5.627, 0.0], [-0.757, 7.322, 0.0], [-3.471, 0.0, 0.0], [-5.741, 1.311, 0.0], [-3.249, 3.006, 0.0], [-5.963, 4.316, 0.0], [0.0, 2.878, 0.823], [-2.492, -1.439, 0.823], [-4.984, 2.878, 0.823], [-4.984, 0.0, 1.417], [-7.476, -4.316, 1.417], [-2.492, 4.316, 1.417], [-4.228, 1.567, 2.24], [-6.72, -0.128, 2.24], [-4.005, -1.439, 2.24], [-6.72, -2.75, 2.24], [-1.736, -0.128, 2.24], [-6.498, 2.878, 2.24], [-1.736, 5.884, 2.24], [-4.228, 4.188, 2.24], [-1.513, 2.878, 2.24], [-2.492, 1.439, 3.064], [-4.984, -2.878, 3.064], [0.0, 5.755, 3.064], [0.0, 2.878, 3.657], [-2.492, -1.439, 3.657], [-4.984, 2.878, 3.657], [-5.741, -1.564, 4.481], [-3.25, 0.13, 4.48], [-5.967, 1.442, 4.482], [-0.758, 7.066, 4.481], [-5.742, 4.445, 4.476], [-0.982, 1.44, 4.482], [-3.252, 2.75, 4.483], [-0.759, 4.447, 4.484], [-3.472, 5.758, 4.485], [-4.986, 0.007, 5.301], [-7.475, -4.316, 5.298], [-2.496, 4.316, 5.319], [-2.497, 1.441, 5.902], [-4.987, -2.873, 5.896], [-0.009, 5.757, 5.9], [-6.724, -3.005, 6.701], [-1.746, 3.016, 6.717], [-4.236, 1.312, 6.721], [-1.521, -0.008, 6.721], [-4.233, -1.302, 6.724], [-6.501, 0.005, 6.725], [-4.009, 4.332, 6.728], [-1.747, 5.633, 6.729], [-6.723, 3.002, 6.727], [-0.012, 2.876, 7.509], [-2.505, 7.19, 7.531], [-4.977, 2.891, 7.535], [-0.016, 0.004, 8.131], [-4.981, -0.004, 8.142], [-2.514, 4.34, 8.189], [-0.773, 1.581, 8.9], [-5.96, -1.444, 8.958], [-5.735, 1.568, 8.966], [-3.482, 2.878, 8.954], [-0.758, 4.259, 8.959], [-3.246, -0.082, 8.977], [-5.773, 4.186, 8.962], [-0.994, 7.186, 8.985], [-3.304, 5.905, 8.983], [-7.441, 1.47, 9.785], [-2.465, 1.485, 9.845], [-5.038, 5.731, 9.885], [-7.446, -1.402, 10.292], [-2.547, -1.368, 10.319], [-5.031, 2.854, 10.348], [-1.646, 2.808, 11.094], [-6.6, -2.856, 11.181], [-6.76, 0.139, 11.212], [-1.748, 0.122, 11.239], [-6.787, 2.719, 11.248], [-4.27, -1.513, 11.248], [-4.348, 4.342, 11.232], [-4.015, 1.514, 11.271], [-1.879, 5.918, 11.437], [-0.028, 0.063, 12.266], [-4.894, 0.048, 12.622], [-3.816, 5.604, 12.731], [-0.509, 5.252, 12.76], [-2.662, 2.408, 12.776], [-2.324, 4.374, 13.82], [-1.269, 1.314, 13.956], [-3.569, -1.166, 13.964], [-6.563, -0.386, 13.979], [-0.229, 6.918, 14.006], [-4.409, 1.81, 14.003], [-5.517, 5.036, 14.019], [-0.878, 3.225, 15.224], [-4.121, 3.722, 15.24], [-5.308, -1.741, 15.253], [-7.309, -4.222, 15.302], [-3.024, 0.578, 15.264], [-6.17, 1.404, 15.285], [-2.063, 6.237, 15.301], [-2.683, 2.528, 16.59], [-3.794, 5.632, 16.594], [-5.91, 3.192, 16.606], [-0.547, 5.038, 16.596], [-4.84, 0.082, 16.583], [-6.985, -2.389, 16.594], [-1.614, -0.542, 16.587], [-5.503, 4.997, 17.874], [-6.645, -0.552, 17.887], [-1.271, 1.336, 17.9], [-3.403, -1.114, 17.896], [-0.245, 6.869, 17.869], [-2.335, 4.409, 17.947], [-4.501, 1.942, 17.898], [-4.119, 3.789, 19.221], [-5.203, -1.752, 19.235], [-7.322, -4.237, 19.211], [-1.992, 6.254, 19.22], [-6.259, 1.325, 19.222], [-0.929, 3.177, 19.219], [-3.061, 0.705, 19.227], [-7.023, -2.346, 20.567], [-0.544, 5.019, 20.538], [-2.708, 2.545, 20.486], [-4.805, 0.095, 20.576], [-1.646, -0.549, 20.551], [-3.777, 5.628, 20.552], [-5.888, 3.204, 20.561], [-5.53, 5.043, 21.844], [-6.606, -0.54, 21.844], [-1.261, 1.326, 21.85], [-3.431, -1.122, 21.861], [-0.213, 6.872, 21.862], [-2.369, 4.427, 21.841], [-4.497, 1.918, 21.848]]}}], "notes_on_the_results": {"notes": ["in cells 1 and 2 the two interfaces together hold much more O than the semiconductor's formula gives, as the search could add and remove atoms; a real contact with less O to draw on could have another barrier", "a negative interface energy may mean that the two crystals gain by reacting, or may come from where a free chemical potential was put in its range. The barrier is that of the arrangements found, and another search could give a different one", "the search could add or remove atoms at the chemical potentials given, as if from a reservoir, and the interface energy includes what that gained; had the two crystals been their only source, with pure elements left over, the same cells would give 0.68 J/m², or less if those elements reacted in turn"]}, "run_times": ["structure search with the learned potential PET-MAD, 2 runs (217 atoms): 837 to 878 s each on 16 vCPUs (Intel Xeon).", "r²SCAN relaxation in our DFT code, 2 runs (217 atoms): 197 to 480 s each on 16 vCPUs (AMD EPYC).", "r²SCAN single point in our DFT code (217 atoms): 1,221 s on 16 vCPUs (AMD EPYC).", "r²SCAN single point in our DFT code (217 atoms): 271 s on 16 vCPUs (Intel Xeon)."]}